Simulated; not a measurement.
{"formula": "Ac3CuAl2O9", "space_group": "P-3m1", "property": "effective masses", "method": {"name": "r²SCAN without spin–orbit coupling or phonons, as the bare bands' conductivity masses, averaged over each edge's carriers at 300 K", "program": "The DFT code and BoltzTraP2 26.3.1", "known_error": "We have no test on magnets, whose masses depend strongly on the functional."}, "notes": ["A carrier's mass is the harmonic mean over directions.", "The distance to the next band is the least at one k-point, among the states within 0.1 eV of the edge.", "The masses are averaged over magnetic domains.", "The moments are held in their order, which a real crystal may have lost at 300 K. Another order, even of nearly the same energy, can halve or double a heavy mass.", "The remaining notes are on the crystal's structure and ground state.", "r²SCAN can choose the wrong magnetic order, or give one to a crystal that really has none."], "caution": "Some of these results are doubtful; see the notes after them.", "values": {"electron_mass_mₑ": 1.9, "electron_masses_by_direction_mₑ": {"in the ab plane": 1.8, "along c": 2.2}, "electron_density_of_states_mass_mₑ": 1.8, "effective_density_of_conduction_states_at_300_K_per_cm3": 6.2e+19, "distance_to_the_next_conduction_band_of_its_spin_eV": 0.23, "hole_mass_mₑ": 1.6, "hole_masses_by_direction_mₑ": {"in the ab plane": 1.2, "along c": 3.4}, "hole_density_of_states_mass_mₑ": 2.7, "effective_density_of_valence_states_at_300_K_per_cm3": 1.1e+20, "distance_to_the_next_valence_band_of_its_spin_eV": 0.15}, "structure": {"cell": {"a": 5.492, "c": 6.736}, "sites": [["Cu", "1a", 0, 0, 0], ["Al", "2d", "1/3", "2/3", 0.341], ["Ac", "1b", 0, 0, 0.5], ["Ac", "2d", "1/3", "2/3", 0.8389], ["O", "3f", 0.5, 0, 0.5], ["O", "6i", 0.1704, 0.8296, 0.1715]], "relaxed_in": "r²SCAN", "starting_structure": "a calculated one from the Alexandria database"}, "ground_state": {"method": "r²SCAN", "program": "dft", "energy_above_hull_meV_per_atom": 32, "magnetic_order": "antiferromagnetic"}, "notes_on_the_results": {"notes": ["The gap of these bands, 0.86 eV, is well under HSE06's, 2.08, but HSE06 can overstate the gaps of such compounds, so either may be the nearer.", "The magnetic cell is twice as large as the crystal's primitive cell. That folds the bands, so the next band can be the same one, brought from another wavevector.", "The remaining notes are on the crystal's structure and ground state.", "A non-collinear magnetic order, of which none was calculated, is likely to be lower.", "Without a U, the gap in r²SCAN of a compound with moments on an open d shell can be several times too narrow."]}, "run_times": {"this_property": ["r²SCAN single point with band energies, 5 runs (30 atoms, 120 k-points, spin-polarised): from 2.9 min (bands at 50 k-points) to 13 min (bands at 285 k-points) on 16 vCPUs (Intel Xeon), summing to 43 min.", "BoltzTraP2, band interpolation and Boltzmann transport (30 atoms, 18 bands, 550 irreducible k-points): 7 s on 4 vCPUs (Intel Xeon).", "Together these used 11 vCPU-hours."]}}